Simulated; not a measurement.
{"material": "amorphous SiO₂/largely crystalline HfO₂ with an oxide layer of Ta, at 10.9×10¹⁴ cations/cm²", "family": "thinner and thicker dipole layers between amorphous silica and largely crystalline hafnia", "design": {"dopant": "Ta", "codopant": null, "share": 50, "cations": 12}, "added_cations_1e14_per_cm2": {"Ta": 10.88}, "method": "Learned potentials made this structure. NEP89 quenched the two films, and PET-MAD relaxed them, and then, with every mass set to 25 u, melted the middle of the stack at 5000 K, held it at 3200 K for 4.5 ps, cooled it to 1400 K in 9 ps and then to 100 K, and relaxed it. r²SCAN at 500 eV (PAW, Γ point, dipole correction) then relaxed it for up to 12 steps, towards 0.12 eV/Å. Atoms tagged 0 stayed where the potentials put them, and those tagged 2 moved as one body. The undoped stacks' and crystalline oxides' values were calculated beforehand in the DFT code, with the same PAW files. A threshold shift is the vacuum step of a blank, which is the same stack with a layer of HfO₂, less this stack's. The blank's layer has as many cations as this one. What HSE06 adds to the blank is taken from a blank with eight. No cell was tested for whether bonds still join the silica to the hafnia.", "check_against_measurements": "At this dose the method failed its check. With La, Al and Y, mean shifts from the blank were 0.37 V off, where predicting no shift gives 0.29, though the three came out in the measured order. From the stack with no layer, which wasn't the check's zero, they were 0.20 V off. The measured values were interpolated or scaled from other doses, and the other elements and quantities are unchecked at this one. Measured with Ta alone, in other stacks: about +0.1 V from a cap of unknown dose (Sato et al., VLSI Symposium 2008).", "limits": "There is no silicon channel, gate metal or fixed charge, and the layer was put at the interface by hand. The potentials have no explicit long-range electrostatics. PET-MAD's energies favour large dipoles more than r²SCAN's do, so it probably exaggerates differences between layers. The slab's free faces can set its gap. The melt's height is fixed by an assumed volume for each oxide, which the added thickness mostly repeats.", "note": "This is one small glass. Its step scatters from glass to glass by 0.6 to 1.2 V, depending on the layer, so only the mean of many is a prediction. A state's shares are as the DFT code divides it among the atoms, and another division would give other shares.", "zero_of_the_shifts": "The blank only adds HfO₂ to HfO₂, which should shift nothing, yet its vacuum step lies 0.41 ± 0.05 V from that of the stack with no layer, for an unknown cause. So the zero of these shifts is unsure by about that much, and those from the blank were mostly more negative than the measured ones. This layer's mean shift is negative from the blank and positive from the stack with no layer, so the calculation doesn't show which way it moves a threshold.", "threshold_shift_of_all_cells_V": {"mean": -0.365, "standard_error": 0.061, "cells": 128, "mean_from_the_stack_with_no_layer": 0.045}, "r2SCAN": {"vacuum_step_hafnia_less_silica_eV": -1.824, "slab_gap_eV": 3.552, "highest_filled_state_shares": {"Si": 0.0, "O": 0.94, "Hf": 0.05, "Ta": 0.01}, "lowest_empty_state_shares": {"Si": 0.01, "O": 0.33, "Hf": 0.01, "Ta": 0.65}, "threshold_shift_V": 0.099, "largest_force_left_eV_per_angstrom": 0.104, "dopants": {"Ta": {"effective_coordination_number": 4.97, "oxygen_bond_angstrom": 1.935, "share_of_its_oxygens_on_Si": 0.24, "share_of_its_oxygens_on_Hf": 0.36}}, "Si_O_Si_bridges": 43, "oxygens_on_one_Si": 10, "O_O_bonds": 0}, "structure_from_the_learned_potentials": {"cell_angstrom": [10.5, 10.5, 31.0], "elements": "Si Si O O O O Si Si O Si Si Si O O Si O O O O O Si Si Si O Si Si O O Si Si O Si O O O O O Si Si O O O O O O O O O O O Si O Si O O O Si O O O Si O O O O O O O O Si Si O O O O O O O O Hf Hf O Hf Hf O O Hf O O Hf Hf O O O Hf O O O O O O O Hf O O Hf Hf Hf Hf O O Hf Hf O O O Hf Hf O O O O O O Hf O O Hf Hf O O O O Hf O O Hf O O O Hf O Hf O O O O O O Ta O O O O O O O O O O O O Ta Ta O O Ta O O O Ta Ta Ta O O O Ta Ta Ta O Ta O Ta O O O", "tags": "010100010111011111010101011000001110111100011011101101011010000110011010122222112222222112211212121211111112222112212221112122121212211111221111111111111111111111111111111111111111111111", "positions_angstrom": [[0.085, 1.847, 6.11], [0.969, 8.034, 9.05], [5.733, 1.923, 8.772], [1.18, 2.617, 10.926], [9.48, 2.924, 5.479], [9.494, 8.159, 6.05], [8.336, 3.964, 6.105], [2.134, 9.932, 11.096], [6.788, 7.422, 5.82], [2.745, 2.179, 10.881], [6.885, 1.856, 9.918], [1.802, 7.17, 14.795], [6.843, 3.628, 5.531], [3.822, 6.441, 11.654], [4.376, 7.921, 11.182], [3.189, 2.246, 12.432], [5.74, 8.597, 11.781], [10.147, 8.872, 13.014], [8.656, 5.58, 6.001], [8.071, 7.327, 13.017], [0.212, 9.227, 6.401], [0.334, 3.979, 10.901], [4.4, 2.756, 8.377], [9.51, 4.095, 11.862], [8.275, 7.118, 6.482], [8.787, 6.996, 9.558], [1.134, 8.899, 10.388], [4.267, 8.167, 5.038], [3.259, 9.254, 5.789], [3.869, 7.798, 8.157], [1.657, 8.867, 5.677], [5.261, 3.991, 5.792], [5.6, 0.37, 13.302], [8.102, 5.696, 10.248], [1.804, 6.885, 13.219], [4.216, 2.88, 5.167], [3.301, 9.011, 11.695], [6.339, 10.098, 12.066], [7.275, 6.139, 13.707], [3.602, 3.078, 9.778], [1.594, 2.156, 5.561], [10.28, 0.24, 5.914], [2.362, 7.375, 8.585], [4.65, 7.914, 9.572], [1.552, 8.764, 14.939], [8.092, 7.309, 8.102], [8.389, 1.61, 9.299], [2.781, 0.657, 10.257], [7.109, 3.257, 10.727], [3.715, 9.208, 7.359], [7.997, 4.478, 11.338], [8.742, 8.202, 10.65], [5.203, 6.975, 5.718], [7.181, 4.924, 12.655], [8.313, 3.641, 7.686], [7.887, 9.89, 12.438], [8.772, 8.554, 12.251], [0.012, 2.103, 7.711], [10.38, 6.849, 9.218], [4.516, 6.73, 7.157], [3.172, 1.799, 5.838], [5.078, 5.465, 5.092], [3.427, 1.845, 7.449], [1.424, 5.163, 11.241], [10.077, 3.88, 9.465], [3.462, 0.288, 5.281], [4.916, 3.97, 7.404], [4.508, 2.366, 14.814], [6.344, 0.634, 10.823], [9.313, 2.744, 8.58], [2.507, 5.702, 12.359], [0.502, 9.185, 8.019], [8.474, 0.859, 20.113], [4.333, 4.292, 24.149], [1.856, 2.536, 25.906], [4.665, 6.041, 25.96], [9.915, 2.534, 25.961], [1.856, 6.039, 25.907], [4.481, 7.018, 17.87], [9.043, 6.073, 20.121], [3.222, 9.538, 24.433], [7.105, 9.54, 25.905], [5.81, 7.787, 25.535], [0.559, 4.283, 25.536], [4.333, 0.789, 24.15], [1.805, 7.789, 23.948], [0.558, 7.785, 25.535], [6.341, 7.795, 16.475], [5.983, 1.508, 19.97], [0.561, 0.784, 25.536], [8.473, 9.537, 24.433], [0.342, 3.059, 18.737], [5.685, 6.048, 22.308], [9.585, 0.786, 24.148], [4.272, 2.606, 20.594], [7.055, 7.785, 23.948], [3.295, 0.78, 20.47], [1.856, 9.536, 25.906], [5.388, 7.711, 20.237], [7.107, 6.04, 25.908], [8.091, 4.23, 20.278], [2.958, 9.401, 22.206], [6.731, 4.4, 21.889], [9.549, 6.236, 18.162], [5.639, 2.587, 22.163], [1.567, 7.831, 21.892], [1.607, 4.162, 21.82], [3.222, 6.04, 24.434], [5.808, 0.787, 25.536], [4.664, 9.537, 25.96], [7.103, 2.536, 25.905], [4.236, 9.404, 20.375], [9.467, 9.451, 20.706], [9.916, 6.035, 25.958], [1.805, 4.288, 23.95], [9.136, 8.014, 16.028], [8.472, 2.534, 24.434], [8.472, 6.035, 24.433], [4.662, 2.541, 25.962], [8.223, 9.626, 22.26], [2.937, 2.522, 22.335], [0.393, 9.641, 22.148], [9.583, 4.283, 24.15], [8.256, 2.542, 22.251], [3.222, 2.54, 24.433], [7.055, 0.787, 23.949], [0.45, 2.258, 21.611], [5.807, 4.289, 25.537], [9.547, 2.811, 20.286], [7.052, 4.289, 23.95], [8.198, 6.151, 22.121], [1.805, 0.79, 23.948], [9.583, 7.786, 24.146], [6.636, 7.717, 21.872], [5.74, 9.867, 18.918], [2.366, 5.992, 22.273], [6.945, 0.964, 21.794], [3.251, 9.354, 18.473], [4.334, 7.789, 24.147], [9.915, 9.535, 25.96], [1.739, 0.709, 21.813], [2.748, 7.702, 20.256], [6.485, 7.97, 18.519], [7.969, 7.982, 20.133], [7.572, 2.473, 14.575], [7.083, 2.931, 18.184], [5.409, 4.346, 20.268], [8.033, 5.767, 15.088], [6.947, 5.935, 18.66], [9.313, 2.525, 15.451], [1.254, 8.134, 17.741], [1.32, 0.163, 12.27], [0.279, 2.884, 14.446], [2.32, 3.478, 16.167], [10.428, 7.567, 20.709], [8.597, 1.325, 16.958], [0.686, 10.401, 19.802], [7.936, 9.612, 17.969], [5.452, 4.874, 16.557], [3.224, 6.907, 15.549], [10.453, 4.754, 20.886], [9.704, 0.492, 14.729], [5.918, 4.319, 18.386], [9.492, 6.087, 16.311], [2.13, 5.414, 18.196], [2.806, 4.553, 13.474], [6.129, 1.282, 14.888], [2.559, 3.682, 20.146], [4.199, 3.26, 18.383], [0.15, 10.235, 16.907], [1.552, 10.208, 18.133], [8.822, 9.849, 16.241], [6.906, 0.888, 18.321], [5.731, 6.484, 14.127], [5.818, 1.061, 16.806], [2.243, 1.415, 17.884], [2.718, 2.758, 14.316], [2.164, 3.389, 18.056], [2.663, 7.187, 18.431], [7.264, 10.214, 15.215], [0.768, 10.185, 13.987], [0.673, 6.243, 15.515], [5.08, 6.574, 15.903], [9.384, 4.108, 16.433], [5.708, 9.739, 21.795], [2.032, 0.986, 14.642]]}, "structure_after_r2SCAN": {"cell_angstrom": [10.5, 10.5, 31.0], "elements": "Si Si O O O O Si Si O Si Si Si O O Si O O O O O Si Si Si O Si Si O O Si Si O Si O O O O O Si Si O O O O O O O O O O O Si O Si O O O Si O O O Si O O O O O O O O Si Si O O O O O O O O Hf Hf O Hf Hf O O Hf O O Hf Hf O O O Hf O O O O O O O Hf O O Hf Hf Hf Hf O O Hf Hf O O O Hf Hf O O O O O O Hf O O Hf Hf O O O O Hf O O Hf O O O Hf O Hf O O O O O O Ta O O O O O O O O O O O O Ta Ta O O Ta O O O Ta Ta Ta O O O Ta Ta Ta O Ta O Ta O O O", "tags": "010100010111011111010101011000001110111100011011101101011010000110011010122222112222222112211212121211111112222112212221112122121212211111221111111111111111111111111111111111111111111111", "positions_angstrom": [[0.085, 1.847, 6.11], [0.977, 8.038, 9.046], [5.733, 1.923, 8.772], [1.211, 2.653, 10.944], [9.48, 2.924, 5.479], [9.494, 8.159, 6.05], [8.336, 3.964, 6.105], [2.174, 9.951, 11.052], [6.788, 7.422, 5.82], [2.763, 2.189, 10.848], [6.892, 1.864, 9.907], [1.894, 7.206, 14.744], [6.843, 3.628, 5.531], [3.861, 6.46, 11.594], [4.419, 7.944, 11.153], [3.258, 2.22, 12.385], [5.784, 8.601, 11.767], [10.218, 8.918, 12.967], [8.656, 5.58, 6.001], [8.169, 7.341, 12.974], [0.212, 9.227, 6.401], [0.354, 4.005, 10.883], [4.4, 2.756, 8.377], [9.53, 4.112, 11.844], [8.275, 7.118, 6.482], [8.802, 7.007, 9.544], [1.167, 8.905, 10.383], [4.267, 8.167, 5.038], [3.259, 9.254, 5.789], [3.869, 7.798, 8.157], [1.657, 8.867, 5.677], [5.261, 3.991, 5.792], [5.651, 0.366, 13.288], [8.121, 5.712, 10.24], [1.888, 6.916, 13.171], [4.216, 2.88, 5.167], [3.351, 9.047, 11.658], [6.383, 10.099, 12.045], [7.338, 6.177, 13.664], [3.61, 3.108, 9.768], [1.594, 2.156, 5.561], [10.28, 0.24, 5.914], [2.362, 7.375, 8.585], [4.678, 7.942, 9.547], [1.64, 8.796, 14.887], [8.092, 7.309, 8.102], [8.396, 1.61, 9.298], [2.785, 0.68, 10.198], [7.123, 3.268, 10.718], [3.715, 9.208, 7.359], [8.015, 4.492, 11.318], [8.778, 8.233, 10.615], [5.203, 6.975, 5.718], [7.216, 4.943, 12.642], [8.313, 3.641, 7.686], [7.933, 9.903, 12.413], [8.842, 8.585, 12.212], [0.012, 2.103, 7.711], [10.394, 6.848, 9.212], [4.516, 6.73, 7.157], [3.172, 1.799, 5.838], [5.078, 5.465, 5.092], [3.427, 1.845, 7.449], [1.428, 5.209, 11.206], [10.091, 3.878, 9.454], [3.462, 0.288, 5.281], [4.916, 3.97, 7.404], [4.613, 2.424, 14.744], [6.371, 0.635, 10.81], [9.313, 2.744, 8.58], [2.55, 5.724, 12.294], [0.502, 9.185, 8.019], [8.588, 0.912, 20.033], [4.413, 4.359, 24.062], [1.937, 2.603, 25.82], [4.746, 6.108, 25.874], [9.995, 2.601, 25.874], [1.937, 6.106, 25.821], [4.608, 7.083, 17.809], [9.145, 6.132, 20.046], [3.303, 9.605, 24.347], [7.186, 9.607, 25.818], [5.891, 7.854, 25.448], [0.639, 4.35, 25.45], [4.413, 0.856, 24.063], [1.885, 7.856, 23.861], [0.638, 7.852, 25.448], [6.464, 7.856, 16.407], [6.1, 1.585, 19.888], [0.641, 0.851, 25.45], [8.554, 9.604, 24.347], [0.452, 3.122, 18.653], [5.798, 6.118, 22.203], [9.665, 0.853, 24.062], [4.381, 2.668, 20.513], [7.136, 7.852, 23.861], [3.403, 0.851, 20.379], [1.937, 9.604, 25.82], [5.48, 7.784, 20.167], [7.187, 6.107, 25.821], [8.195, 4.288, 20.191], [3.06, 9.466, 22.114], [6.834, 4.466, 21.802], [9.65, 6.284, 18.087], [5.735, 2.651, 22.088], [1.676, 7.891, 21.8], [1.71, 4.226, 21.724], [3.302, 6.108, 24.347], [5.888, 0.854, 25.449], [4.745, 9.604, 25.874], [7.183, 2.604, 25.819], [4.341, 9.473, 20.286], [9.578, 9.513, 20.634], [9.996, 6.102, 25.872], [1.886, 4.355, 23.864], [9.26, 8.05, 15.93], [8.552, 2.602, 24.348], [8.553, 6.102, 24.347], [4.743, 2.608, 25.875], [8.326, 9.676, 22.18], [3.037, 2.589, 22.25], [0.501, 9.713, 22.064], [9.663, 4.35, 24.063], [8.357, 2.609, 22.172], [3.303, 2.607, 24.347], [7.135, 0.854, 23.863], [0.561, 2.321, 21.503], [5.888, 4.356, 25.45], [9.656, 2.874, 20.186], [7.133, 4.356, 23.864], [8.298, 6.213, 22.042], [1.886, 0.857, 23.862], [9.664, 7.853, 24.06], [6.744, 7.794, 21.783], [5.854, 9.931, 18.849], [2.467, 6.055, 22.19], [7.046, 1.035, 21.704], [3.366, 9.407, 18.39], [4.414, 7.856, 24.06], [9.995, 9.602, 25.874], [1.846, 0.778, 21.723], [2.837, 7.75, 20.158], [6.589, 8.034, 18.446], [8.076, 8.044, 20.056], [7.668, 2.497, 14.496], [7.196, 2.996, 18.104], [5.516, 4.398, 20.187], [8.081, 5.809, 15.056], [7.054, 5.999, 18.599], [9.408, 2.547, 15.378], [1.361, 8.205, 17.648], [1.383, 0.207, 12.23], [0.38, 2.88, 14.368], [2.414, 3.537, 16.09], [10.524, 7.622, 20.652], [8.689, 1.37, 16.899], [0.81, 10.453, 19.712], [8.039, 9.661, 17.891], [5.577, 4.949, 16.482], [3.304, 6.952, 15.519], [10.557, 4.809, 20.794], [9.78, 0.527, 14.67], [6.025, 4.38, 18.306], [9.58, 6.12, 16.239], [2.245, 5.475, 18.125], [2.871, 4.56, 13.379], [6.225, 1.319, 14.829], [2.665, 3.744, 20.063], [4.31, 3.325, 18.293], [0.237, 10.305, 16.839], [1.665, 10.268, 18.04], [8.92, 9.868, 16.164], [7.017, 0.947, 18.237], [5.799, 6.556, 14.056], [5.897, 1.1, 16.747], [2.346, 1.48, 17.8], [2.819, 2.777, 14.248], [2.277, 3.448, 17.97], [2.771, 7.251, 18.327], [7.359, 10.256, 15.166], [0.857, 10.22, 13.943], [0.768, 6.269, 15.449], [5.183, 6.647, 15.843], [9.512, 4.15, 16.319], [5.817, 9.82, 21.702], [2.146, 1.007, 14.603]]}, "run_times": ["melt and quench of 2 cells with the learned potential PET-MAD, 64 runs (186 atoms): 2,757 to 5,511 s each on 4 vCPUs (AMD EPYC, Intel Xeon).", "r²SCAN relaxation, 128 runs (186 atoms): 140 to 1,916 s each on 16 vCPUs (AMD EPYC, Intel Xeon).", "HSE06 single point, 4 runs (186 atoms): 699 to 1,373 s each on 16 vCPUs (AMD EPYC, Intel Xeon)."]}